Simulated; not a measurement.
{"formula": "Ba3Tb2P4S16", "space_group": "Pbcn", "property": "relaxed structure and ground state", "method": {"name": "optB88-vdW", "program": "VASP 6.6.1", "in_general": "The crystal is relaxed with density functional theory in VASP, a plane-wave PAW code, using optB88-vdW, a nonlocal van der Waals functional, with spin. DFT starts from a learned potential's guess (PET-MAD or PET-OMat) where that lies near the starting structure, and from the starting structure too where the guess goes far. A few collinear magnetic orders are tried wherever a moment survives, and the relaxation keeps the starting symmetry unless such an order lowers it. All this is at 0 K, for perfectly ordered crystals, without zero-point energy, spin–orbit coupling or a Hubbard U. VASP gives the energies, forces and stresses, and our own optimiser moves the atoms and the cell, with the stress corrected for the finite cutoff.", "caveats": ["Holding 4f in the core can leave false steps in formation energy against La and Lu, which keep it in the valence. We haven't measured them in optB88-vdW. A frozen 4f shell overstates the lanthanides' contraction. In our r²SCAN tests against measured cells, insulators' volumes were typically 2% too large with Pr or Nd and 1 to 2% too small with Dy to Tm, against 0.5% too large with Y, La or Lu.", "Our PAW files hold the 4f electrons of Tb in the core, as those of a trivalent ion, so its 4f moments and levels are left out unless a method treats that shell by name."]}, "notes": ["Tb is calculated as trivalent, with its 4f electrons held in the core, so their moment and levels are left out.", "Holding 4f in the core can leave false steps in formation energy against La and Lu, which keep it in the valence. We haven't measured them in optB88-vdW. A frozen 4f shell overstates the lanthanides' contraction. In our r²SCAN tests against measured cells, insulators' volumes were typically 2% too large with Pr or Nd and 1 to 2% too small with Dy to Tm, against 0.5% too large with Y, La or Lu."], "values": {"volume_Å3_per_atom": 24.97, "density_g_per_cm3": 3.64, "formation_energy_eV_per_atom": -1.279, "band_gap_eV": 2.24, "least_direct_gap_eV": 2.24, "magnetic_order_without_4f_moments": "none"}, "structure": {"cell": {"a": 19.152, "b": 10.29, "c": 12.671}, "sites": [["Ba", "4c", 0, 0.1185, 0.25], ["Ba", "8d", 0.2278, 0.214, 0.6132], ["Tb", "8d", 0.074, 0.3707, 0.888], ["P", "8d", 0.1036, 0.495, 0.1403], ["P", "8d", 0.1309, 0.0578, 0.9533], ["S", "8d", 0.0157, 0.3864, 0.0999], ["S", "8d", 0.0308, 0.1169, 0.9151], ["S", "8d", 0.0693, 0.3175, 0.6691], ["S", "8d", 0.1463, 0.0664, 0.1165], ["S", "8d", 0.1498, 0.1233, 0.396], ["S", "8d", 0.1537, 0.4333, 0.2714], ["S", "8d", 0.17, 0.4953, 0.5142], ["S", "8d", 0.1933, 0.205, 0.8879]], "relaxed_in": "optB88-vdW", "starting_structure": "a measured one from the Crystallography Open Database", "before_relaxation": {"space_group": "Pbcn", "cell": {"a": 19.113, "b": 10.261, "c": 12.616}, "sites": [["Ba", "4c", 0, 0.1196, 0.25], ["Ba", "8d", 0.2278, 0.2111, 0.6112], ["Tb", "8d", 0.0736, 0.3715, 0.887], ["P", "8d", 0.1027, 0.4954, 0.1397], ["P", "8d", 0.1312, 0.0609, 0.9514], ["S", "8d", 0.0163, 0.3868, 0.1001], ["S", "8d", 0.0316, 0.1175, 0.9142], ["S", "8d", 0.0695, 0.3189, 0.6675], ["S", "8d", 0.1469, 0.0689, 0.1127], ["S", "8d", 0.1503, 0.1181, 0.3945], ["S", "8d", 0.1528, 0.4327, 0.2698], ["S", "8d", 0.1684, 0.4938, 0.5139], ["S", "8d", 0.1929, 0.2058, 0.8854]]}}, "measured": ["The calculation began from the structure of COD 4000674 (Klawitter et al., Chemistry of Materials, 2005, doi:10.1021/cm051860n)."], "notes_on_the_results": {"notes": ["Relaxed Ba₃Tb₂P₄S₁₆: space group Pbcn, 100 atoms in the primitive cell, 24.97 Å³ per atom, 3.64 g/cm³", "Neighbours: Ba1 has 8 S at 3.25 to 3.41 Å. Ba2 has 9 S at 3.23 to 3.54 Å. Tb has 8 S at 2.76 to 3.04 Å. P1 and P2 have 4 S at 2.02 to 2.10 Å. S1 and S3 have 1 P at 2.07 to 2.08 Å, 2 Tb at 2.83 to 3.04 Å and 1 Ba at 3.30 to 3.36 Å. S2 and S6 have 1 P at 2.02 to 2.07 Å, 1 Tb at 2.76 to 2.93 Å and 1 Ba at 3.25 to 3.39 Å. S4 has 1 P at 2.09 Å and 3 Ba (1 at 3.28, 1 at 3.30 and 1 at 3.32 Å). S5 has 1 P at 2.03 Å and 2 Ba at 3.27 and 3.41 Å. S7 and S8 have 1 P at 2.05 to 2.10 Å, 1 Tb at 2.80 to 2.85 Å and 2 Ba at 3.23 to 3.54 Å. The shortest Ba–P distance is 3.84 Å.", "Formation energy: −1.279 eV per atom, from bcc Ba (space group Im-3m), hcp Tb (space group P6_3/mmc), black P (space group Cmce; measured enthalpies usually start from red P or else from white P, which lies higher) and orthorhombic S₈ (space group Fddd).", "Magnetism: no moments survive from a start with parallel spins. Tb's 4f moment is left out, since its 4f electrons are held in the core.", "Band gap (optB88-vdW): 2.24 eV, direct, at a point near k = (0, 0, 0.17). The conduction bands are as low at a point near k = (0.02, 0.26, 0.25), to within 0.01 eV. Here k is in the reciprocal axes of the conventional cell."]}, "run_times": {"this_calculation": ["The learned potential PET-OMat, first guess at the structure, which DFT may not use (100 atoms): 12 s on 4 vCPUs (Intel Xeon).", "VASP, optB88-vdW single point, 2 runs (100 atoms): 22 min (4 k-points, spin-polarised, light settings) and 29 min (12 k-points) on 32 vCPUs (AMD EPYC).", "The learned potential PET-OMat, finite-difference Hessian to precondition DFT's relaxation (100 atoms): 29 s on 4 vCPUs (AMD EPYC).", "VASP, optB88-vdW relaxation (100 atoms, 4 k-points, 4 steps): 77 min on 32 vCPUs (AMD EPYC).", "VASP, optB88-vdW single point with band energies (100 atoms, 4 k-points, bands at 65 k-points): 2.2 h on 32 vCPUs (AMD EPYC).", "Together these used 138 vCPU-hours."]}}